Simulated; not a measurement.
{"formula": "PtS2", "space_group": "R-3m", "property": "point defect", "of": {"defect": "Pt vacancy"}, "method": {"name": "HSE06 supercell at one k-point, with the atoms held where r²SCAN+rVV10 left them after a search in PBEsol, and corrected for its size", "program": "VASP 6.6.1, with our DFT code for the band gap and the permittivities, and pydefect 0.10.1 for the correction"}, "notes": ["Charges from +2 to −4 were calculated, in a supercell of 48 atoms whose images lie 9.8 Å apart. There, at one mean-value k-point, away from Γ, VASP relaxed 43 defect structures with PBEsol, and then, with r²SCAN+rVV10, the best at each charge that the defect held. A relaxation stops, often at its first step in the second functional, once it is predicted to gain under 4 meV more in the first or 8 meV in the second, and that gain is counted. One that runs out of steps may have up to 50 meV left. The size correction (after Kumagai and Oba) uses a static permittivity of 6.2 to 15.1 by axis.", "The remaining notes are on the crystal's structure and ground state.", "The gap in r²SCAN+rVV10 is typically 20 to 30% too narrow, by our tests."], "caution": "Some of these results are doubtful; see the notes after them.", "structure": {"cell": {"a": 3.529, "c": 16.569}, "sites": [["Pt", "3a", 0, 0, 0], ["S", "6c", 0, 0, 0.2583]], "relaxed_in": "r²SCAN+rVV10", "starting_structure": "a calculated one from the Open Quantum Materials Database"}, "values": {"host_band_gap_eV": 1.76, "stable_charges": [1, 0, -1, -2], "transition_levels": [{"charges": "+1/0", "above_valence_band_eV": 0.68, "below_conduction_band_eV": 1.08}, {"charges": "0/-1", "above_valence_band_eV": 1.1, "below_conduction_band_eV": 0.66}, {"charges": "-1/-2", "above_valence_band_eV": 1.55, "below_conduction_band_eV": 0.21}]}, "ground_state": {"method": "r²SCAN+rVV10", "program": "our DFT code", "energy_above_hull_meV_per_atom": 9, "magnetic_order": "none"}, "notes_on_the_results": {"notes": ["VASP then ran HSE06 on six of the defect's structures and on the perfect cell, with the atoms held. Those are the states that were stable in r²SCAN or might become so, and the hybrid hasn't tested any other charge. The valence-band top is the perfect cell's highest level, moved by r²SCAN's step from its k-point to the true top, and the gap of 1.8 eV is HSE06's by our DFT code. These values leave out spin–orbit coupling, which widens the ground state's gap by 0.02 eV.", "As the Fermi level rises through the gap, the defect's charge goes from +1 to 0, then −1, then −2. (+1/0) lies 0.68 eV above the valence-band top and 1.08 eV below the conduction-band bottom. (0/−1) lies 1.10 eV above the valence-band top and 0.66 eV below the conduction-band bottom. (−1/−2) lies 1.55 eV above the valence-band top and 0.21 eV below the conduction-band bottom.", "Counting from the valence-band top, the study from r²SCAN+rVV10's energies, in the same gap, has (+2/+1) at 0.18 eV; (+1/0) at 0.52 eV; (0/−1) at 1.24 eV; (−1/−2) at 1.56 eV.", "At a charge of −2, its 6 nearest S (at first 2.39 Å away) move by up to 0.4 Å outwards and 0.6 Å inwards, and two S have formed a bond of 2.14 Å. At a charge of −1, with one unpaired electron and 81% of the atoms' spin on two Pt and three S, one S atom nearby moves 2.1 Å, into the empty site, and then has 5 S at 2.26 to 2.69 Å. At a charge of 0, one S atom nearby moves 2.1 Å, into the empty site, and then has 5 S at 2.29 to 2.59 Å. At a charge of +1, with one unpaired electron and 69% of the atoms' spin on two S, its 6 nearest S (at first 2.39 Å away) move by up to 0.5 Å outwards and 0.5 Å inwards, and 4 atoms have between them formed 2 S–S bonds of 2.15 Å.", "At a charge of −2 or above, the vacancy's holes can bond the anions around it in many ways. So further starting structures brought those anions together, or moved one towards the empty site. The most promising new structures, if any, were also relaxed in r²SCAN+rVV10, and count where it finds them clearly lower. A still lower one isn't ruled out. That near the conduction-band bottom, and at so high a charge, (−1/−2) may not lie in the gap at all, given the error of the correction for the cell's size.", "At a charge of −1 and 0 it has in effect become S on Pt's site beside a vacancy of S. No barrier to that change was calculated, so a plain vacancy may persist, with other levels. Only the nearest neighbours are listed, so longer bonds may be left out.", "In r²SCAN another spin lay about as low at a charge of −2. The hybrid wasn't run with that spin, so such a charge may be more stable than it seems here.", "The remaining notes are on the crystal's structure and ground state.", "The crystal lies 9 meV per atom above another structure of this formula, a measured one (COD 1541044) in space group P-3m1."], "on_the_method": {"known_error": "This sort of defect wasn't checked systematically, but donors' levels deeper than 0.1 eV were 0.3 eV from measured ones on average, and anion vacancies' 0.5 eV."}}, "run_times": {"this_property": ["Our DFT code, r²SCAN single point, 2 runs (3 atoms): 4 s (196 k-points) and 9 s (784 k-points) on 4 vCPUs.", "Our DFT code, r²SCAN single point with band energies, 2 runs (3 atoms, 196 k-points): 4 s (bands at 31 k-points) and 5 s (bands at 100 k-points) on 4 vCPUs (Intel Xeon).", "Our DFT code, HSE06 single point with band energies, 2 runs (3 atoms, 256 k-points): 11 s (bands at 1 k-point) and 16 s (bands at 4 k-points) on 16 vCPUs.", "Our DFT code, r²SCAN single point with band energies (3 atoms, 320 k-points, bands at 4 k-points): 4 s on 4 vCPUs (AMD EPYC).", "Our DFT code, r²SCAN DFPT Γ-point phonons, permittivity and Born charges with their ground state (3 atoms, 392 k-points, further k-points of its own for the field's response): 26 s on 4 vCPUs (Intel Xeon).", "pydefect, finite-size charge corrections, 58 runs: 2 to 4 s each on 4 vCPUs, summing to 2.5 min.", "Its runs, timed or not, include those on the perfect crystal, and the semilocal search for the defect's structures."]}}